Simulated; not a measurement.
{"material": "Sn on α-Ga₂O₃(0001)", "family": "contacts to zinc oxide and gallium oxide", "design": {"semiconductor": "alpha-Ga2O3", "face": "(0001)", "contact": "Sn"}, "name": "Sn on α-Ga₂O₃(0001)", "semiconductor": "alpha-Ga2O3", "semiconductor_face": "(0001)", "contact": "Sn", "contact_structure": "white tin", "contact_space_group": "I4_1/amd", "spin": "none, so any magnetic order is left out", "terminating_element": null, "segregated_element": null, "method": "Periodic cells of alternating semiconductor and contact, each with two interfaces and its own orientation of the contact, which takes the strain. The learned potential PET-MAD chose each cell's endings and arrangement. Our DFT code then relaxed all but the semiconductor's middle in r²SCAN (PAW, 480 eV). A barrier joins r²SCAN's Fermi level to the bulk's HSE06 band edges through the electrostatic potential in that middle, with spin–orbit coupling in the valence edge. It and the interface energy are means of the cell's two interfaces. The interface energy is against the bulk semiconductor and the strained contact, whose strain energy is the learned potential's, at the chemical potentials given, which are in the middle of any range that is left free, and against the pure element for any added atoms. That with no reservoir has each cell at the potentials that favour it least, of those that the two crystals allow. A relaxation has settled once its forces are under 0.12 eV/Å and the next step promises under 0.03 eV, or once they are under 0.35 eV/Å and two steps have gained under 0.03 eV.", "check_against_measurements": {"summary": "This method failed its comparison with measurements on such contacts. Against published electron barriers of 28 contacts on ZnO and β-Ga₂O₃, it was 0.57 eV off (root mean square), and 0.28 eV too low on average. The difference between two contacts was 0.75 eV off, which is worse than the 0.25 eV of predicting none, as it makes barriers vary with the metal far more than measured ones do. Compounds and interface energies are unchecked. That comparison came before the search was made to favour stoichiometric faces, and a rerun of most of its cases was still worse than predicting none. The calculated gaps of ZnO and β-Ga₂O₃ are only 2.50 and 4.19 eV, against a measured 3.35 (as quoted in Allen's thesis, University of Canterbury, 2008) and 4.88 (as quoted by Mock et al., Physical Review B 96, 245205, 2017), so hole barriers are probably too low. So these values are this method's, and aren't known to be a real contact's.", "properties": {}}, "notes": ["with one cell, the barrier is that of the arrangement found, and another search could give a different one", "every interface is clean and at 0 K; the search lets the outer 3 to 4 Å of each crystal mix, which for a reactive metal can take up most or all of the contact, as that may be only 11 Å thick", "the search is short and can miss the lowest arrangement, and the barriers have no image lowering or band bending", "the k-mesh is shifted to leave out the zone's centre, so states at a band's very edge aren't sampled; a negative barrier means that the Fermi level lies in the band, and its size is rough", "VASP supplied the band edges' small steps from the k-mesh to the true extrema, and the spin–orbit shift", "in choosing the cells, any more or less O than a stoichiometric face has was priced at whichever end of the semiconductor's range of chemical potentials favours it least"], "caution": "Some of these results are doubtful; see the notes after them.", "electron_barrier_eV": 1.36, "hole_barrier_eV": 3.27, "hse06_band_gap_eV": 4.62, "interface_energy_J_per_m2": 0.9, "interface_energy_with_no_reservoir_J_per_m2": 0.9, "values_are": "means over the cells", "cells_without_a_result": 0, "barrier_standard_error_eV": 0.69, "barrier_standard_error_is": "from the difference between a cell's two interfaces", "chemical_potentials_against_the_elements_eV": {"Ga": -2.59, "O": -1.72, "Sn": 0.0}, "cells": [{"contact_face": "(110)", "contact_strains_percent": [3.7, -6.1], "area_angstrom2": 64.5, "formula": "Ga60O90Sn34", "electron_barrier_eV": 1.36, "hole_barrier_eV": 3.27, "interface_energy_J_per_m2": 0.9, "rough_electron_barriers_at_the_semiconductors_upper_and_lower_faces_from_the_field_in_its_middle_eV": [0.67, 2.05], "k_mesh": [4, 4, 1], "largest_force_eV_per_angstrom": 0.111, "relaxation_settled": true, "thickest_mixed_layer_angstrom": 0.0, "contact_atoms": 34, "contact_atoms_over_3.6_angstrom_from_the_semiconductors": 24, "structure_from_the_learned_potential": {"lattice_angstrom": [[0.0, 8.633, 0.0], [-7.476, -4.317, 0.0], [-4.467, -5.728, 40.298]], "species": ["Sn", "Sn", "Sn", "Sn", "Sn", "Sn", "Sn", "Sn", "Sn", "Ga", "Ga", "Ga", "O", "O", "O", "O", "O", "O", "O", "O", "O", "Ga", "Ga", "Ga", "Ga", "Ga", "Ga", "O", "O", "O", "O", "O", "O", "O", "O", "O", "Ga", "Ga", "Ga", "Ga", "Ga", "Ga", "O", "O", "O", "O", "O", "O", "O", "O", "O", "Ga", "Ga", "Ga", "Ga", "Ga", "Ga", "O", "O", "O", "O", "O", "O", "O", "O", "O", "Ga", "Ga", "Ga", "Ga", "Ga", "Ga", "O", "O", "O", "O", "O", "O", "O", "O", "O", "Ga", "Ga", "Ga", "Ga", "Ga", "Ga", "O", "O", "O", "O", "O", "O", "O", "O", "O", "Ga", "Ga", "Ga", "Ga", "Ga", "Ga", "O", "O", "O", "O", "O", "O", "O", "O", "O", "Ga", "Ga", "Ga", "Ga", "Ga", "Ga", "O", "O", "O", "O", "O", "O", "O", "O", "O", "Ga", "Ga", "Ga", "Ga", "Ga", "Ga", "O", "O", "O", "O", "O", "O", "O", "O", "O", "Ga", "Ga", "Ga", "Ga", "Ga", "Ga", "O", "O", "O", "O", "O", "O", "O", "O", "O", "Ga", "Ga", "Ga", "Sn", "Sn", "Sn", "Sn", "Sn", "Sn", "Sn", "Sn", "Sn", "Sn", "Sn", "Sn", "Sn", "Sn", "Sn", "Sn", "Sn", "Sn", "Sn", "Sn", "Sn", "Sn", "Sn", "Sn", "Sn"], "cartesian_positions_angstrom": [[-3.321, 0.798, -14.093], [-4.929, -1.883, -13.61], [-6.445, 0.907, -13.838], [-2.459, 4.362, -13.257], [-7.48, 4.32, -13.264], [-0.131, 2.83, -12.292], [-2.325, 7.118, -12.251], [-4.955, 3.007, -12.35], [-2.496, 1.441, -10.479], [-7.361, -1.331, -9.569], [-2.462, 7.055, -9.553], [-5.127, 2.918, -9.586], [-3.232, 0.099, -9.024], [-0.95, 1.475, -9.034], [-3.292, 2.757, -9.037], [-3.426, 5.648, -8.987], [-5.666, -1.475, -8.987], [-5.855, 4.456, -8.998], [-5.902, 1.391, -8.974], [-0.831, 4.416, -8.961], [-0.747, 7.146, -8.952], [-4.983, 0.014, -8.082], [-2.486, 4.304, -8.081], [-0.008, 0.002, -8.082], [-4.982, -2.878, -7.781], [-7.478, 1.442, -7.749], [-2.492, 1.436, -7.443], [-4.205, -1.32, -6.77], [-4.026, 4.306, -6.769], [-6.715, -2.984, -6.77], [-4.217, 1.326, -6.724], [-1.53, 0.003, -6.72], [-1.727, 2.987, -6.726], [-6.503, 0.031, -6.72], [-1.708, 5.615, -6.716], [-6.737, 2.99, -6.721], [0.037, 2.889, -5.9], [-2.499, -1.476, -5.898], [-5.011, 2.903, -5.899], [-4.988, 0.001, -5.294], [-7.475, -4.324, -5.293], [-2.489, 4.321, -5.294], [-3.249, -0.129, -4.493], [-0.755, 1.565, -4.493], [-3.469, 2.88, -4.493], [-5.743, 4.194, -4.484], [-3.253, 5.88, -4.483], [-5.956, -1.439, -4.485], [-0.753, 4.179, -4.482], [-5.734, 1.573, -4.479], [-0.988, 7.195, -4.479], [-2.492, 1.439, -3.657], [-4.984, -2.878, -3.657], [0.0, 5.755, -3.657], [0.0, 2.878, -3.064], [-2.492, -1.439, -3.064], [-4.984, 2.878, -3.064], [-6.72, 0.128, -2.24], [-1.736, 2.75, -2.24], [-6.498, -2.878, -2.24], [-1.736, 0.128, -2.24], [-4.228, -1.567, -2.24], [-1.513, 5.755, -2.24], [-4.228, 4.445, -2.24], [-6.72, 2.75, -2.24], [-4.005, 1.439, -2.24], [-4.984, 0.0, -1.417], [-7.476, -4.316, -1.417], [-2.492, 4.316, -1.417], [-2.492, 1.439, -0.823], [-4.984, 5.755, -0.823], [-7.476, 1.439, -0.823], [-0.757, 1.311, 0.0], [-5.741, -1.311, 0.0], [-0.979, 4.316, 0.0], [-3.249, 5.627, 0.0], [-0.757, 7.322, 0.0], [-3.471, 0.0, 0.0], [-5.741, 1.311, 0.0], [-3.249, 3.006, 0.0], [-5.963, 4.316, 0.0], [0.0, 2.878, 0.823], [-2.492, -1.439, 0.823], [-4.984, 2.878, 0.823], [-4.984, 0.0, 1.417], [-7.476, -4.316, 1.417], [-2.492, 4.316, 1.417], [-4.228, 1.567, 2.24], [-6.72, -0.128, 2.24], [-4.005, -1.439, 2.24], [-6.72, -2.75, 2.24], [-1.736, -0.128, 2.24], [-6.498, 2.878, 2.24], [-1.736, 5.884, 2.24], [-4.228, 4.188, 2.24], [-1.513, 2.878, 2.24], [-2.492, 1.439, 3.064], [-4.984, -2.878, 3.064], [0.0, 5.755, 3.064], [0.0, 2.878, 3.657], [-2.492, -1.439, 3.657], [-4.984, 2.878, 3.657], [-5.747, -1.571, 4.505], [-3.248, 0.126, 4.511], [-5.962, 1.444, 4.513], [-0.761, 7.062, 4.506], [-5.739, 4.442, 4.506], [-0.976, 1.443, 4.505], [-3.252, 2.753, 4.507], [-0.748, 4.441, 4.513], [-3.47, 5.76, 4.503], [-4.989, -0.003, 5.298], [-7.478, -4.319, 5.293], [-2.489, 4.324, 5.294], [-2.498, 1.446, 5.895], [-4.983, -2.879, 5.89], [0.005, 5.757, 5.907], [-1.513, 0.01, 6.732], [-4.232, 1.306, 6.754], [-4.008, 4.327, 6.753], [-4.239, -1.317, 6.753], [-1.732, 5.62, 6.756], [-1.737, 3.01, 6.753], [-6.702, -3.007, 6.758], [-6.709, 3.007, 6.763], [-6.5, -0.006, 6.769], [-2.498, -1.428, 7.511], [-4.967, 2.883, 7.542], [-0.007, 2.861, 7.547], [-0.015, 0.015, 8.126], [-2.488, 4.288, 8.131], [-4.98, 0.012, 8.14], [-0.982, 7.189, 8.962], [-3.27, -0.13, 8.983], [-0.74, 1.558, 8.996], [-3.474, 2.883, 9.006], [-3.246, 5.845, 9.009], [-0.731, 4.207, 9.006], [-5.786, 1.557, 9.025], [-5.77, 4.189, 9.041], [-5.936, -1.428, 9.06], [-0.036, 5.784, 9.776], [-4.972, 5.74, 9.808], [-2.494, 1.437, 9.953], [-2.496, 7.157, 10.308], [-5.04, 2.866, 10.367], [-7.421, -1.415, 10.369], [-1.831, 0.023, 11.171], [-1.607, 2.718, 11.169], [-4.052, 1.539, 11.211], [-4.182, -1.638, 11.259], [-1.51, 5.721, 11.258], [-4.254, 4.405, 11.292], [-6.778, 2.796, 11.328], [-6.507, -2.867, 11.334], [-6.618, 0.059, 11.461], [-2.469, 4.165, 11.833], [-0.192, 0.091, 11.931], [-4.755, 0.026, 11.933], [0.006, 5.711, 12.911], [-5.0, 5.678, 12.935], [-1.105, 0.839, 14.407], [-2.236, 3.506, 14.383], [-3.912, 0.102, 14.504], [-5.137, 2.739, 14.539], [-4.048, -1.364, 16.993], [-2.447, 4.866, 16.856], [-0.298, 0.747, 17.129], [-5.981, 2.922, 17.224], [-0.807, 6.61, 20.662], [-2.612, 0.372, 18.84], [-6.358, -1.658, 18.763], [-3.625, 3.092, 18.754], [-7.528, 0.876, 18.275], [-7.784, -3.404, 20.928], [-1.827, 2.6, 22.883], [-4.431, -0.778, 21.065], [-3.0, 4.693, 21.121], [-6.211, 1.181, 22.59], [-2.955, -0.064, 23.565], [-4.539, 2.936, 24.154], [-6.778, -1.19, 24.177], [-5.385, 5.307, 22.719], [-1.298, 6.232, 23.992]]}, "structure_relaxed_in_r2scan": {"lattice_angstrom": [[0.0, 8.633, 0.0], [-7.476, -4.317, 0.0], [-4.468, -5.777, 40.251]], "species": ["Sn", "Sn", "Sn", "Sn", "Sn", "Sn", "Sn", "Sn", "Sn", "Ga", "Ga", "Ga", "O", "O", "O", "O", "O", "O", "O", "O", "O", "Ga", "Ga", "Ga", "Ga", "Ga", "Ga", "O", "O", "O", "O", "O", "O", "O", "O", "O", "Ga", "Ga", "Ga", "Ga", "Ga", "Ga", "O", "O", "O", "O", "O", "O", "O", "O", "O", "Ga", "Ga", "Ga", "Ga", "Ga", "Ga", "O", "O", "O", "O", "O", "O", "O", "O", "O", "Ga", "Ga", "Ga", "Ga", "Ga", "Ga", "O", "O", "O", "O", "O", "O", "O", "O", "O", "Ga", "Ga", "Ga", "Ga", "Ga", "Ga", "O", "O", "O", "O", "O", "O", "O", "O", "O", "Ga", "Ga", "Ga", "Ga", "Ga", "Ga", "O", "O", "O", "O", "O", "O", "O", "O", "O", "Ga", "Ga", "Ga", "Ga", "Ga", "Ga", "O", "O", "O", "O", "O", "O", "O", "O", "O", "Ga", "Ga", "Ga", "Ga", "Ga", "Ga", "O", "O", "O", "O", "O", "O", "O", "O", "O", "Ga", "Ga", "Ga", "Ga", "Ga", "Ga", "O", "O", "O", "O", "O", "O", "O", "O", "O", "Ga", "Ga", "Ga", "Sn", "Sn", "Sn", "Sn", "Sn", "Sn", "Sn", "Sn", "Sn", "Sn", "Sn", "Sn", "Sn", "Sn", "Sn", "Sn", "Sn", "Sn", "Sn", "Sn", "Sn", "Sn", "Sn", "Sn", "Sn"], "cartesian_positions_angstrom": [[-3.186, 0.746, -14.064], [-4.902, -1.922, -13.569], [-6.288, 0.855, -13.808], [-2.415, 4.288, -13.265], [-7.452, 4.285, -13.234], [-0.147, 2.796, -12.283], [-2.278, 7.041, -12.241], [-4.978, 3.072, -12.322], [-2.505, 1.44, -10.469], [-7.371, -1.336, -9.579], [-2.46, 7.051, -9.578], [-5.134, 2.928, -9.598], [-3.234, 0.099, -9.003], [-0.968, 1.473, -8.998], [-3.297, 2.754, -9.01], [-3.425, 5.655, -8.963], [-5.68, -1.466, -8.971], [-5.862, 4.457, -8.969], [-5.896, 1.404, -8.945], [-0.831, 4.407, -8.938], [-0.759, 7.148, -8.919], [-4.982, 0.018, -8.071], [-2.491, 4.304, -8.068], [-0.016, 0.005, -8.064], [-4.986, -2.874, -7.774], [-7.478, 1.444, -7.743], [-2.492, 1.439, -7.453], [-4.214, -1.317, -6.75], [-4.027, 4.313, -6.746], [-6.714, -2.988, -6.745], [-4.212, 1.322, -6.702], [-1.534, 0.012, -6.694], [-1.735, 2.988, -6.703], [-6.504, 0.036, -6.702], [-1.706, 5.611, -6.697], [-6.742, 2.992, -6.698], [0.033, 2.89, -5.902], [-2.499, -1.474, -5.902], [-5.01, 2.901, -5.901], [-4.989, -0.001, -5.292], [-7.474, -4.321, -5.289], [-2.492, 4.321, -5.292], [-3.252, -0.13, -4.477], [-0.753, 1.566, -4.476], [-3.471, 2.882, -4.475], [-5.743, 4.192, -4.471], [-3.251, 5.881, -4.471], [-5.96, -1.438, -4.471], [-0.755, 4.18, -4.468], [-5.734, 1.572, -4.466], [-0.988, 7.197, -4.464], [-2.492, 1.439, -3.657], [-4.984, -2.878, -3.657], [0.0, 5.755, -3.657], [0.0, 2.878, -3.064], [-2.492, -1.439, -3.064], [-4.984, 2.878, -3.064], [-6.72, 0.128, -2.24], [-1.736, 2.75, -2.24], [-6.498, -2.878, -2.24], [-1.736, 0.128, -2.24], [-4.228, -1.567, -2.24], [-1.513, 5.755, -2.24], [-4.228, 4.445, -2.24], [-6.72, 2.75, -2.24], [-4.005, 1.439, -2.24], [-4.984, 0.0, -1.417], [-7.476, -4.316, -1.417], [-2.492, 4.316, -1.417], [-2.492, 1.439, -0.823], [-4.984, 5.755, -0.823], [-7.476, 1.439, -0.823], [-0.757, 1.311, 0.0], [-5.741, -1.311, 0.0], [-0.979, 4.316, 0.0], [-3.249, 5.627, 0.0], [-0.757, 7.322, 0.0], [-3.471, 0.0, 0.0], [-5.741, 1.311, 0.0], [-3.249, 3.006, 0.0], [-5.963, 4.316, 0.0], [0.0, 2.878, 0.823], [-2.492, -1.439, 0.823], [-4.984, 2.878, 0.823], [-4.984, 0.0, 1.417], [-7.476, -4.316, 1.417], [-2.492, 4.316, 1.417], [-4.228, 1.567, 2.24], [-6.72, -0.128, 2.24], [-4.005, -1.439, 2.24], [-6.72, -2.75, 2.24], [-1.736, -0.128, 2.24], [-6.498, 2.878, 2.24], [-1.736, 5.884, 2.24], [-4.228, 4.188, 2.24], [-1.513, 2.878, 2.24], [-2.492, 1.439, 3.064], [-4.984, -2.878, 3.064], [0.0, 5.755, 3.064], [0.0, 2.878, 3.657], [-2.492, -1.439, 3.657], [-4.984, 2.878, 3.657], [-5.744, -1.57, 4.487], [-3.248, 0.128, 4.492], [-5.964, 1.439, 4.492], [-0.756, 7.064, 4.487], [-5.741, 4.445, 4.488], [-0.978, 1.441, 4.488], [-3.248, 2.752, 4.489], [-0.749, 4.444, 4.493], [-3.472, 5.757, 4.483], [-4.988, -0.004, 5.302], [-7.478, -4.317, 5.3], [-2.488, 4.323, 5.298], [-2.496, 1.446, 5.9], [-4.983, -2.881, 5.892], [0.008, 5.758, 5.908], [-1.512, 0.006, 6.711], [-4.235, 1.307, 6.729], [-4.005, 4.32, 6.725], [-4.235, -1.312, 6.723], [-1.734, 5.618, 6.722], [-1.73, 3.013, 6.729], [-6.707, -3.008, 6.734], [-6.703, 3.013, 6.734], [-6.496, -0.008, 6.744], [-2.497, -1.433, 7.507], [-4.966, 2.884, 7.545], [-0.002, 2.861, 7.552], [-0.013, 0.009, 8.136], [-2.479, 4.289, 8.138], [-4.982, 0.015, 8.145], [-0.972, 7.172, 8.926], [-3.255, -0.127, 8.934], [-0.741, 1.563, 8.97], [-3.473, 2.875, 8.967], [-3.249, 5.852, 8.958], [-0.72, 4.208, 8.971], [-5.792, 1.57, 8.99], [-5.759, 4.195, 9.009], [-5.944, -1.434, 9.022], [-0.029, 5.778, 9.809], [-4.966, 5.743, 9.82], [-2.497, 1.442, 9.946], [-2.482, 7.161, 10.283], [-5.041, 2.866, 10.36], [-7.421, -1.422, 10.363], [-1.803, 0.036, 11.113], [-1.624, 2.744, 11.142], [-4.064, 1.505, 11.165], [-4.163, -1.639, 11.187], [-1.507, 5.742, 11.21], [-4.233, 4.392, 11.24], [-6.767, 2.815, 11.305], [-6.494, -2.86, 11.317], [-6.63, 0.095, 11.368], [-2.445, 4.21, 11.837], [-0.193, 0.111, 11.954], [-4.769, -0.014, 11.896], [0.072, 5.712, 12.951], [-4.937, 5.599, 12.975], [-1.277, 0.922, 14.33], [-2.291, 3.659, 14.397], [-4.072, 0.137, 14.445], [-5.125, 2.832, 14.506], [-4.095, -1.234, 16.963], [-2.36, 5.1, 16.841], [-0.39, 0.792, 17.046], [-5.965, 3.04, 17.208], [-0.734, 6.532, 20.757], [-2.721, 0.626, 18.745], [-6.398, -1.656, 18.67], [-3.617, 3.37, 18.685], [-7.442, 0.965, 18.297], [-7.835, -3.452, 20.782], [-1.927, 2.377, 22.84], [-4.345, -0.892, 20.876], [-2.997, 4.703, 21.197], [-6.115, 0.955, 22.522], [-2.904, -0.39, 23.471], [-4.6, 2.815, 24.125], [-6.854, -1.359, 24.104], [-5.495, 5.16, 22.647], [-1.154, 6.044, 23.986]]}}], "notes_on_the_results": {"notes": ["in cell 1 the thin contact has sheared, changed its structure or lost its order, as most atoms in its middle have left its crystal's sites, and the interface energy includes what that gained"]}, "run_times": ["structure search with the learned potential PET-MAD (184 atoms): 1,161 s on 16 vCPUs (AMD EPYC).", "r²SCAN relaxation in our DFT code (184 atoms): 246 s on 16 vCPUs (AMD EPYC).", "r²SCAN single point in our DFT code (184 atoms): 2,587 s on 16 vCPUs (AMD EPYC)."]}